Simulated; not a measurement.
{"formula": "Ta3Rh7", "space_group": "C2/m", "property": "relaxed structure and formation energy", "method": {"name": "r²SCAN", "program": "dft", "known_error": "On alloys and other crystals with few anions or none in our tests, it missed measured formation enthalpies by 0.05 eV per atom and volumes by 1.5% on average. Its competing phases and elements may have used any of our builds. Put on one zero, their energies agreed within 0.13 meV per atom in nine of ten, but about one magnetic run in fifty ended in another state."}, "notes": ["A learned potential took the relaxation's first steps, and DFT finished it. No distortion of lower symmetry was looked for, except any that an order of spins or orbitals brings, so the crystal may be unstable against one.", "The values with spin–orbit coupling rest on a further run, with no atom moved. All the others leave it out.", "The hull is built from a list of measured and predicted phases of these elements, in the same method. Most of those were relaxed by a learned potential and then loosely by DFT, which in a few left the potential's cell as it was.", "In our tests the cohesive energies of 22 transition metals missed by 0.4 eV per atom on average, and a compound carries its elements' errors in proportion.", "The states at the Fermi level are averaged over about 0.1 eV.", "A label such as Ta1 counts that element's sites, in the structure's order.", "The formation energy is relative to bcc Ta and fcc Rh.", "Our list of phases has no other structure of this formula, so none was compared."], "structure": {"cell": {"a": 14.17, "b": 3.897, "c": 5.483, "beta": 103.08}, "sites": [["Ta", "2a", 0, 0, 0], ["Ta", "4i", 0.1914, 0, 0.6236], ["Rh", "2c", 0, 0, 0.5], ["Rh", "4i", 0.203, 0, 0.1201], ["Rh", "4i", 0.3976, 0, 0.6856], ["Rh", "4i", 0.4023, 0, 0.1919]], "relaxed_in": "r²SCAN", "before_relaxation": {"source": "a calculated one from the Alexandria database", "space_group": "C2/m", "cell": {"a": 14.278, "b": 3.932, "c": 5.53, "beta": 102.96}, "sites": [["Ta", "2a", 0, 0, 0], ["Ta", "4i", 0.1917, 0, 0.6232], ["Rh", "2c", 0, 0, 0.5], ["Rh", "4i", 0.2028, 0, 0.1198], ["Rh", "4i", 0.3975, 0, 0.6859], ["Rh", "4i", 0.4021, 0, 0.192]]}}, "values": {"formation_energy_eV_per_atom": -0.62, "energy_above_hull_meV_per_atom": 19, "cohesive_energy_eV_per_atom": 6.82, "band_gap_eV": 0.0, "states_at_fermi_level_per_eV_per_atom": 0.66, "unenhanced_sommerfeld_coefficient_mJ_per_K2_per_mol_of_atoms": 1.55, "density_g_per_cm3": 14.23, "volume_Å3_per_atom": 14.75, "magnetic_order": "none", "formation_energy_with_spin_orbit_eV_per_atom": -0.622, "band_gap_with_spin_orbit_eV": 0.0, "states_at_fermi_level_with_spin_orbit_per_eV_per_atom": 0.66, "dimensions_of_bonding": 3, "is_polar": false, "nearest_neighbours_Å": {"Ta–Rh": 2.64}, "neighbours": {"Ta1": "12 Rh (6 at 2.74, 4 at 2.78 and 2 at 2.80 Å) [cuboctahedron]", "Ta2": "10 Rh at 2.64 to 2.87 Å and 2 Ta at 3.07 Å [cuboctahedron]", "Rh1": "4 Ta (2 at 2.64 and 2 at 2.74 Å) and 8 Rh (4 at 2.74 and 4 at 2.76 Å) [cuboctahedron]", "Rh2": "5 Ta (2 at 2.66, 1 at 2.69 and 2 at 2.80 Å) and 7 Rh at 2.76 to 2.85 Å [cuboctahedron]", "Rh3": "5 Ta (2 at 2.70, 2 at 2.78 and 1 at 2.87 Å) and 7 Rh (1 at 2.72, 4 at 2.76 and 2 at 2.77 Å) [cuboctahedron]", "Rh4": "4 Ta (2 at 2.68 and 2 at 2.74 Å) and 8 Rh at 2.72 to 2.79 Å [cuboctahedron]"}, "lowest_mixture_of_other_formulas": [{"formula": "TaRh2", "space_group": "I4_1/amd", "share_of_atoms": 0.6, "formation_energy_eV_per_atom": -0.633, "structure_is_from": "our own calculations"}, {"formula": "TaRh3", "space_group": "Pm-3m", "share_of_atoms": 0.4, "formation_energy_eV_per_atom": -0.649, "structure_is_from": "the Materials Project"}], "energy_above_that_mixture_meV_per_atom": 19}, "notes_on_the_results": {"notes": ["The relaxed crystal is itself among the listed phases, one from Alexandria.", "No lower state came from starting with parallel or opposed spins."]}, "run_times": {"relaxation_and_ground_state": ["The learned potential PET-MAD, first guess at the structure, which DFT may not use (10 atoms): 11 s on 4 vCPUs (AMD EPYC).", "r²SCAN single point, 3 runs (10 atoms): from 11 s (240 k-points, light settings) to 15 s (72 k-points, spin-polarised) on 4 vCPUs (AMD EPYC), summing to 39 s.", "r²SCAN single point, 9 runs: from 8 s (10 atoms, 240 k-points, spin-polarised, light settings) to 22 s (20 atoms, 120 k-points, spin-polarised, light settings) on 16 vCPUs (AMD EPYC), summing to 1.9 min.", "r²SCAN relaxation (10 atoms, 280 k-points, 5 steps): 11 s on 16 vCPUs (AMD EPYC).", "r²SCAN single point with band energies (10 atoms, 336 k-points, bands at 431 k-points): 15 s on 16 vCPUs (AMD EPYC).", "r²SCAN single point with density of states (10 atoms, 144 k-points, 1,152-point k-mesh for the density of states): 12 s on 16 vCPUs (AMD EPYC).", "r²SCAN+SOC single point with density of states (10 atoms, 144 k-points, 1,152-point k-mesh for the density of states): 47 s on 16 vCPUs (AMD EPYC).", "Together these used 56 vCPU-minutes."]}}